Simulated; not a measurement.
{"formula": "Sr2LaAl2Sb4", "space_group": "C2/m", "property": "plasma frequency and Fermi velocity", "method": {"name": "r²SCAN+rVV10", "program": "The DFT code and BoltzTraP2 26.3.1", "known_error": "In our tests on 28 metals, its plasma frequencies missed the measured ones by 13% in the median and were mostly too high, most of all in the magnets Fe and FeSn, at 1.7 and 2.6 times the measured."}, "notes": ["BoltzTraP2 interpolated the bands from 531 irreducible k-points. The sums over the Fermi surface are at 300 K, without spin–orbit coupling. The plasma frequency is Drude's, unscreened. All electrons are taken to have one mean free path λ, which isn't calculated. Correlations that make electrons heavier are left out."], "values": {"plasma_frequency_eV": 2.47, "rms_fermi_velocity_1e5_m_per_s": 4.3, "resistivity_times_mean_free_path_1e-16_ohm_m2": 41.2, "lowest_plasma_frequency_eV": 1.17, "highest_plasma_frequency_eV": 3.7, "resistivity_times_mean_free_path_along_best_axis_1e-16_ohm_m2": 22.3, "resistivity_times_mean_free_path_along_worst_axis_1e-16_ohm_m2": 119}, "structure": {"cell": {"a": 16.375, "b": 4.554, "c": 7.901, "beta": 108.96}, "sites": [["Sr", "4i", 0.1282, 0, 0.5572], ["La", "2a", 0, 0, 0], ["Al", "4i", 0.3252, 0, 0.0056], ["Sb", "4i", 0.2134, 0, 0.2048], ["Sb", "4i", 0.4779, 0, 0.2701]], "relaxed_in": "r²SCAN+rVV10", "starting_structure": "a calculated one from the Alexandria database"}, "ground_state": {"method": "r²SCAN+rVV10", "program": "dft", "energy_above_hull_meV_per_atom": 99, "magnetic_order": "none"}, "notes_on_the_results": {"notes": ["The plasma frequency is 3.70 eV along b, 1.81 at 12° from [101] and 1.17 at 22° from c, with a root mean square of 2.47. On their own k-mesh, these sums have 0.39 states per eV and atom at the Fermi level.", "The resistivity times λ is 22.3 × 10⁻¹⁶ Ω m² along b, 51.0 at 12° from [101] and 119 at 22° from c, with a harmonic mean of 41.2."]}, "run_times": {"this_property": ["r²SCAN+rVV10 single point with band energies, 5 runs (9 atoms, 160 k-points): from 16 s (bands at 257 k-points) to 28 s (bands at 531 k-points) on 16 vCPUs (AMD EPYC), summing to 1.7 min.", "BoltzTraP2, band interpolation and Boltzmann transport, 3 runs (9 atoms, 3 bands): from 3 s (86 irreducible k-points) to 3 s (531 irreducible k-points) on 4 vCPUs (AMD EPYC), summing to 9 s.", "Together these used 27 vCPU-minutes."]}}